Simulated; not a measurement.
{"step": "Mo(C6H6)(CO)3* + O* → Mo(CO)3* + cyclo[CH(O)CHCHCHCHCH]*", "covered_by": "O*, 16 in the cell, or 9.1 a nm²", "abbreviations": {"C6H6": "benzene, C6H6"}, "face": "Mo(110)", "about": "Part of a network of reactions for the thermal atomic layer deposition of Mo on itself. The slab was cut from the crystal at rev-vdW-DF2's lattice (a = 3.149 Å), and is 6.7 Å thick, with its lowest 50% of atoms held. In rev-vdW-DF2's tests of this slab with Cl, CO and an adatom, a finer k-mesh than the energies' moved an energy of adsorption by up to 0.03 eV (1.5%), a wider cell (where the site was the same) by 0.02 eV (0.8%), and more held layers by 0.02 eV (0.9%), where the percentages are of those energies' mean size. ", "method": "Plane-wave PAW DFT in our DFT code. rev-vdW-DF2 made the structures and vibrations, from starts that learned potentials proposed, and r²SCAN+rVV10, optB88-vdW and RPBE are single points on those structures. optB88-vdW is close kin to rev-vdW-DF2, so their agreement shows little. RPBE has no dispersion, so it binds large fragments too weakly, to the slab and to each other. A star marks what is adsorbed. Energies are electronic, with no zero-point energy unless they say so. PET-MAD ran with D3 dispersion. The slab is Mo100, with its lowest 50 atoms held, in a cell of 1.75 nm² by 25 Å, with a dipole correction. Its k-mesh is 2×2 shifted for structures and 3×3 for energies, which are extrapolated from a Gaussian smearing of 0.2 eV. Each energy had a search for lower electronic states. rev-vdW-DF2's also tested for a magnet, and the other methods have spin only where it found one. In a bond or a structure the slab's atoms are marked (s) and the layer's (l), and z is from the slab's highest atom under the layer alone. Atoms count as bonded within 1.22 times the sum of their covalent radii plus 0.1 Å, and hollows of different stacking aren't told apart. Wavenumbers are with the slab held still, so by the reduced mass the stretch of a bond to one of its atoms is too low, by up to about half where that atom is much the lighter. The layer is held still too, so the stretch of a heavy atom's bond to one of its light atoms can be several times too low. The layer's copies are spectators, and whatever the equation names is added to them. Every structure has that same count, which stay whole on the slab but are arranged anew, and its energy is taken against the layer alone, as its own search arranged it, which needn't be the lowest way. What is added can squeeze the spectators into the rest of a small cell, which can cost more than on a wide face at this coverage. Only a metal atom that is added, bare or in a complex, may bond to spectators, and not if one of its ligands is their like. Any other bond to one counts as another species, and so as another step. Whether such a layer would form, or last at a process's temperature, isn't tested here. Each reactant and product is at its lowest found, in a cell of its own with the whole layer. But Mo(C6H6)(CO)3* was sought by landing the free molecule, so a lower form may lie behind a barrier. A path may pass through such a form, and the values still count from the given one.", "the_layer_alone_in_rev-vdW-DF2": {"copies_by_their_bonds": {"O to 3 Mo": 15, "O to 4 Mo": 1}}, "search": "The learned potential PET-MAD began 64 scans, and refined the lowest. Another search began from a low pose of Mo(C6H6)(CO)3* that DFT had relaxed. DFT tried only the lowest few paths, and a lower one may exist. Moves between sites, of the spectators too, are taken to be faster than the step.", "known_errors": ["Against 15 barriers of small molecules on Ru, Rh, Ir and NiAl, derived from measurements (three are those of functionals that match molecular beams, one of them RPBE), the mean absolute error was 0.41 eV (46% of the mean size) in rev-vdW-DF2, 0.50 (55%) in r²SCAN+rVV10, 0.35 (39%) in optB88-vdW and 0.16 (18%) in RPBE. On average rev-vdW-DF2 put the 7 from the gas 0.56 eV (77%) too low, the 5 splittings on the surface 0.29 eV (31%) too low and the 3 recombinations 0.28 eV (22%) too high. In rev-vdW-DF2, 29 differences between them of over 0.2 eV (0.87 on average) were 58% off, and 86% had the right sign. So rev-vdW-DF2 missed our pass mark (0.2 eV and 25%, with differences under 50% off and 85% right in sign). RPBE met it. Trends between faces are barely tested. No measured case had a halogen, a precursor or a large ligand, or was on Mo or a silicide.", "In all 26 whole reactions that were checked against tabulated enthalpies (of metal halides, carbonyls and RuO₄), all four methods put the way from the gaseous precursor to the film too far uphill, by a mean 1.6 to 1.9 eV a molecule (47% to 57% of the mean size). Their spread doesn't show this error, and how it's shared among the steps is unknown.", "That check is of clean faces. Among spectators only two values were checked, water's binding among O on Ru and CO's barrier to burning among O on Rh (with 0.44 of a layer, against the measured 0.5), and the mean absolute error was 0.18 eV (20% of the mean size) in rev-vdW-DF2, 0.33 (37%) in r²SCAN+rVV10, 0.18 (21%) in optB88-vdW and 0.27 (30%) in RPBE. These are too few for a pass.", "A lower arrangement may exist. A fragment that is no step's reactant has seldom had such a start.", "Of 161 random states and tops on covered faces, a search twice as long from another seed found one lower by over 0.1 eV for 29 (18%), by 1.12 eV at most, and only a higher one for 25. It found one for 1 of the 2 that had none.", "In 14 random cases with no spin in the narrower cells, VASP's r²SCAN+rVV10 gave the saddles' heights over their two ends within 0.008 eV of this program's on average (1.0% of their mean size), and 0.04 eV at worst."], "outcome": "On the lowest proposed path DFT couldn't converge this step's saddle, so the barrier is only an estimate, which may be too high or too low. The top is no stationary point: DFT relaxed it with its reacting coordinates held where PET-MAD's path was highest, and with springs on any other bond within the adsorbate that was about to part. Its distances from the slab were held too, as a first relaxation slid away from that point or was otherwise unsound. ", "in_rev-vdW-DF2": {"apart": {"Mo(C6H6)(CO)3*": "Mo to 3 Mo; C to 3 Mo (×3); O to 2 Mo (×2); O to 1 Mo", "O*": "O to 3 Mo"}, "at_the_top": {"bonds_to_the_slab_Å": {"Mo1–Mo(s)": [2.72, 2.89, 2.93], "C14–Mo(s)": [2.2, 2.26, 2.28], "O15–Mo(s)": [2.16, 2.24], "C16–Mo(s)": [2.17, 2.32, 2.34], "O17–Mo(s)": [2.14], "C18–Mo(s)": [2.19, 2.24, 2.28], "O19–Mo(s)": [2.16, 2.25], "O20–Mo(s)": [2.11, 2.21, 2.22]}, "own_bonds_Å": {"C2–C4": 1.37, "C4–C6": 1.41, "C6–C8": 1.42, "C8–C10": 1.37, "C2–C12": 1.49, "C10–C12": 1.49, "Mo1–C14": 1.99, "C14–O15": 1.36, "Mo1–C16": 1.98, "C16–O17": 1.29, "Mo1–C18": 1.99, "C18–O19": 1.36, "C12–O20": 1.45}, "bader_charge_e": -3.01, "bader_charges_e": {"Mo1": 1.13, "C2": -0.03, "C4": -0.0, "C6": -0.05, "C8": -0.02, "C10": -0.04, "C12": 0.41, "C14": -0.26, "O15": -1.04, "C16": -0.07, "O17": -1.05, "C18": -0.27, "O19": -1.04, "O20": -1.08}, "work_function_eV": {"the_layer_alone": 5.62, "with_it": 4.92}, "moment_of_the_cell_μB": 0.8, "wavenumbers_cm-1": "49i 22 75 83 130 136 163 183 187 206 251 269 298 309 319 325 337 352 363 366 370 403 416 444 489 534 574 584 590 615 681 714 749 805 853 874 949 961 979 986 1017 1056 1064 1112 1140 1173 1267 1275 1283 1329 1391 1415 1499 1559 2801 3070 3079 3090 3104 3113", "to_the_nearest_spectators_Å": ["H13–O(l) 2.20", "H11–O(l) 2.21", "H13–O(l) 2.46"]}}, "notes": ["Some of the clean face's values are from a cell of another width.", "The clean face's top is no saddle."], "doubts": ["Some of these results are doubtful; see the notes after them."], "notes_on_the_results": {"doubts": ["On PET-MAD 14 of 112 starts of Mo(C6H6)(CO)3* on the clean face broke up, so it may split as it lands. Its state is only the lowest that stayed whole."]}, "run_times": ["a search for a fragment's layers with the learned potential PET-MAD (137 atoms): 3,365 s on 16 vCPUs (AMD EPYC).", "anneals by molecular dynamics, and relaxations with a learned potential, and not DFT (116 atoms): 121 s on one shared H100.", "relaxations with a learned potential, and not DFT (116 atoms): 2 s on one shared H100.", "rev-vdW-DF2 relaxation of a slab in our DFT code, 4 runs (116 atoms): 97 to 156 s each on 16 vCPUs (AMD EPYC).", "rev-vdW-DF2 single point on a slab in our DFT code, with a search for lower electronic states, 3 runs (116 atoms): 46 to 705 s each on 16 vCPUs (AMD EPYC).", "a search for a fragment's poses with the learned potential PET-MAD (119 atoms): 2,247 s on 16 vCPUs (AMD EPYC).", "a search for a step's saddles with the learned potential PET-MAD, 3 runs (120 to 136 atoms): 4,603 to 8,883 s each on 16 vCPUs (AMD EPYC, Intel Xeon).", "a search for a fragment's poses among spectators with the learned potential PET-MAD (135 atoms): 1,652 s on 16 vCPUs (Intel Xeon).", "a run of our DFT code that needed more memory (136 atoms): 5,927 s on 16 vCPUs (Intel Xeon).", "rev-vdW-DF2 search for a saddle and its ends in our DFT code, with the learned potential PET-MAD choosing the steps (136 atoms): 6,787 s on 32 vCPUs (AMD EPYC).", "r²SCAN+rVV10 single point on a slab in our DFT code, with a search for lower electronic states (116 atoms): 399 s on 16 vCPUs (AMD EPYC).", "optB88-vdW single point on a slab in our DFT code, with a search for lower electronic states (116 atoms): 96 s on 16 vCPUs (AMD EPYC).", "RPBE single point on a slab in our DFT code, with a search for lower electronic states (116 atoms): 96 s on 16 vCPUs (AMD EPYC).", "rev-vdW-DF2 relaxation of a held top in our DFT code, with the learned potential PET-MAD choosing the steps, 2 runs (136 atoms): 567 to 739 s each on 16 vCPUs (Intel Xeon).", "rev-vdW-DF2 search for a saddle and its ends in our DFT code, with the learned potential PET-MAD choosing the steps (136 atoms): 13,843 s on 16 vCPUs (Intel Xeon).", "rev-vdW-DF2 single point on a slab in our DFT code, with a search for lower electronic states (136 atoms): 641 s on 32 vCPUs (Intel Xeon).", "r²SCAN+rVV10 single point on a slab in our DFT code, with a search for lower electronic states (136 atoms): 547 s on 32 vCPUs (Intel Xeon).", "optB88-vdW single point on a slab in our DFT code, with a search for lower electronic states (136 atoms): 531 s on 32 vCPUs (Intel Xeon).", "RPBE single point on a slab in our DFT code, with a search for lower electronic states (136 atoms): 297 s on 32 vCPUs (AMD EPYC).", "rev-vdW-DF2 force constants of an adsorbate by finite differences in our DFT code, 4 runs (136 atoms): 3,219 to 6,442 s each on 16 vCPUs (Intel Xeon)."]}